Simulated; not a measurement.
{"formula": "Gd2Co2Hg", "space_group": "Cmmm", "property": "plasma frequency and Fermi velocity", "method": {"name": "r²SCAN", "program": "The DFT code and BoltzTraP2 26.3.1", "known_error": "In our tests on 28 metals, its plasma frequencies missed the measured ones by 13% in the median and were mostly too high, most of all in the magnets Fe and FeSn, at 1.7 and 2.6 times the measured."}, "notes": ["BoltzTraP2 interpolated the bands from 335 irreducible k-points. The sums over the Fermi surface are at 300 K, without spin–orbit coupling. The plasma frequency is Drude's, unscreened. All electrons are taken to have one mean free path λ, which isn't calculated. Correlations that make electrons heavier are left out.", "These are the figures of the magnetic order that is given, and can change much with that order.", "The remaining notes are on the crystal's structure and ground state.", "r²SCAN puts the magnetic metals Cr, Fe and Co too low in energy beside many of their compounds, so one that has been made can seem unstable, most of all where that element is among its competing phases.", "r²SCAN can give a metal moments that are too large, or that the real one lacks, and can choose the wrong order."], "values": {"plasma_frequency_eV": 3.99, "rms_fermi_velocity_1e5_m_per_s": 4.25, "resistivity_times_mean_free_path_1e-16_ohm_m2": 15.4, "lowest_plasma_frequency_eV": 3.44, "highest_plasma_frequency_eV": 4.55, "resistivity_times_mean_free_path_along_best_axis_1e-16_ohm_m2": 12.3, "resistivity_times_mean_free_path_along_worst_axis_1e-16_ohm_m2": 21.7, "spin_polarisation_of_current_percent": -23}, "structure": {"cell": {"a": 3.836, "b": 13.793, "c": 3.963}, "sites": [["Gd", "4i", 0, 0.1346, 0], ["Co", "4j", 0, 0.2907, 0.5], ["Hg", "2c", 0.5, 0, 0.5]], "relaxed_in": "r²SCAN", "starting_structure": "a calculated one, made by putting other elements into a structure from the Materials Project or the Crystallography Open Database and relaxing it with the learned potential PET-OMat"}, "ground_state": {"method": "r²SCAN", "program": "dft", "energy_above_hull_meV_per_atom": 14, "magnetic_order": "ferrimagnetic"}, "notes_on_the_results": {"notes": ["The plasma frequency is 4.55 eV along c, 3.89 along a and 3.44 along b, with a root mean square of 3.99.", "The resistivity times λ is 12.3 × 10⁻¹⁶ Ω m² along c, 14.7 along a and 21.7 along b, with a harmonic mean of 15.4.", "The mean plasma frequency is 2.48 eV for the majority spin and 3.13 eV for the minority spin, which add in squares. In these sums the two spins have 0.47 and 0.23 states per eV and atom, with root-mean-square velocities of 3.22 and 5.81 × 10⁵ m/s. With one relaxation time, the current's spin polarisation is 23%, in favour of the minority spin."]}, "run_times": {"this_property": ["r²SCAN single point with band energies, 3 runs (5 atoms, 972 k-points, spin-polarised): from 26 s (bands at 132 k-points) to 32 s (bands at 335 k-points) on 16 vCPUs (Intel Xeon), summing to 84 s.", "BoltzTraP2, band interpolation and Boltzmann transport, 2 runs (5 atoms): 15 s (9 bands, 132 irreducible k-points) and 16 s (10 bands, 335 irreducible k-points) on 4 vCPUs (Intel Xeon).", "Together these used 24 vCPU-minutes."]}}